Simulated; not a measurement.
{"formula": "BiB4O6(OH)3", "space_group": "P-1", "property": "lattice thermal conductivity", "of": {"temperature_K": 300}, "method": {"name": "the phonons' Boltzmann equation with three-phonon, four-phonon and isotope scattering, and wave-like tunnelling between branches, on forces from r²SCAN+rVV10", "program": "The DFT code, phono3py 4.13 and FourPhonon 1.3, with our own scripts for the force constants", "known_error": "Our test against measurement left out runs that failed such a check."}, "notes": ["The crystal is taken as perfectly ordered, and any mixing of its elements on one kind of site, as in a solid solution, would usually lower the conductivity, and greatly if their masses differ widely.", "Wavevectors q are in the reciprocal axes of the conventional cell.", "The vibrations are calculated without spin–orbit coupling, which can shift them with such heavy atoms.", "The remaining notes are on the crystal's structure and ground state.", "Without spin–orbit coupling, a wide gap in r²SCAN+rVV10 of an oxide of Bi is typically within about 10% of the measured edge of absorption.", "With spin–orbit coupling a gap in r²SCAN+rVV10 is usually too narrow, so it needn't be nearer the real one than the gap without."], "caution": "Some of these results are doubtful; see the notes after them.", "values": {"conductivity_W_per_m_K": null}, "structure": {"cell": {"a": 4.272, "b": 8.506, "c": 10.426, "alpha": 113.29, "beta": 101.49, "gamma": 90.74}, "sites": [["Bi", "2i", 0.1663, 0.3275, 0.0448], ["H", "2i", 0.0519, 0.3569, 0.785], ["H", "2i", 0.0864, 0.9168, 0.3893], ["H", "2i", 0.4646, 0.5587, 0.3979], ["B", "2i", 0.0093, 0.1108, 0.2441], ["B", "2i", 0.114, 0.7862, 0.5122], ["B", "2i", 0.2508, 0.6231, 0.6543], ["B", "2i", 0.4546, 0.95, 0.1356], ["O", "2i", 0.0219, 0.103, 0.3848], ["O", "2i", 0.0854, 0.721, 0.751], ["O", "2i", 0.1199, 0.4395, 0.8852], ["O", "2i", 0.1365, 0.8039, 0.3905], ["O", "2i", 0.2223, 0.031, 0.8656], ["O", "2i", 0.2448, 0.6447, 0.5284], ["O", "2i", 0.3163, 0.7866, 0.0603], ["O", "2i", 0.3196, 0.093, 0.2086], ["O", "2i", 0.4192, 0.4985, 0.6776]], "relaxed_in": "r²SCAN+rVV10", "starting_structure": "a calculated one from the Open Quantum Materials Database"}, "ground_state": {"method": "r²SCAN+rVV10", "program": "dft", "energy_above_hull_meV_per_atom": 15, "magnetic_order": "none"}, "notes_on_the_results": {"notes": ["The conductivity isn't settled, since much of the heat would pass by tunnelling between modes, which this method overestimates in a crystal of weakly bound layers, chains or molecules.", "The solution itself came to 1.80 W/(m K), as a mean over directions. That and the figures below may be far off, and count as no values. The force constants were fitted to the forces in 142 randomly displaced supercells, with Born charges found by perturbation theory with r²SCAN.", "By direction, the solution came to 2.77 W/(m K) along a, 1.46 along b and 1.27 along c, and its principal values are 1.06, 1.41 and 2.93. The lowest lies 18° from the normal to a and b. The lowest isn't settled, since much of it is tunnelling between modes, which this method overestimates across weakly bound layers or chains. The middle principal value, 1.41, may be too high, since 25% of it is tunnelling between modes, which this method overestimates across weakly bound chains or molecules.", "The heat capacity is 2.12 MJ/(m³ K). In displacements as large as classical thermal motion's, the cubic forces are 13% of the harmonic ones. The strongest bonds set that figure, which says little of a loosely held atom. Over all the modes, most of which carry little heat, the phonons' widths are on average 4.2% of their frequencies, and would be 2.0% without four-phonon scattering. Four-phonon collisions make 18% of the scattering of those that carry the heat.", "Half of the heat is carried by phonons below 48 cm⁻¹, and nine tenths below 500, in a spectrum that reaches 3489 and whose widest gap runs from 1550 to 3162. Half is carried by free paths of over 13 nm, in modes that hold 1.0% of the heat capacity. Half is carried by phonons that are faster than 2.2 km/s, and half by those that live longer than 6.6 ps. These medians follow whichever modes still carry the heat, so more scattering can raise them.", "By frequency, in steps of 100 cm⁻¹ from zero, the shares of the heat are 72, 6, 3, 2, 7 and 7%, with 3% above 600. By branch, counted from the lowest at each wavevector, the first 6 carry 20, 20, 21, 5, 3 and 1%, and the other 96 together 30%.", "These are the 8 modes with the largest shares of the heat on this mesh of 135 wavevectors, each with its number of equivalent wavevectors, its frequency, speed and lifetime, and their joint share: branch 3 at q = (0, 1/5, 0), ×2, 39 cm⁻¹, 4.8 km/s, 15 ps, 7.2%; branch 3 at q = (1/9, 0, 0), ×2, 44 cm⁻¹, 4.2 km/s, 9.1 ps, 3.4%; branch 2 at q = (1/9, 0, 0), ×2, 27 cm⁻¹, 3.1 km/s, 14 ps, 2.8%; branch 2 at q = (0, 1/5, 0), ×2, 25 cm⁻¹, 2.8 km/s, 17 ps, 2.6%; branch 3 at q = (1/9, −1/5, 1/3), ×2, 47 cm⁻¹, 3.6 km/s, 9.8 ps, 2.5%; branch 2 at q = (0, 1/5, −1/3), ×2, 28 cm⁻¹, 2.3 km/s, 16 ps, 2.4%; branch 1 at q = (0, 1/5, 0), ×2, 20 cm⁻¹, 2.2 km/s, 22 ps, 2.2%; branch 2 at q = (0, 0, 1/3), ×2, 29 cm⁻¹, 2.8 km/s, 11 ps, 2.1%. The modes nearest Γ also stand for the longer waves that the mesh misses, so their shares, and those of the lowest frequencies, depend on the mesh. The four-phonon rates are sampled at random, so the lifetime and share of a mode that is scattered mostly that way can be far off.", "It would be 22% higher without four-phonon scattering, 1% higher with one isotope of each element, and 1% lower by relaxation times, which treat every collision as resisting the flow. Tunnelling between modes gives 21% of it, or 0.38 W/(m K), which is left out of the shares of the heat above. Our own correction for the longest sound waves, which phono3py's mesh samples poorly, gives 14% of the conductivity. In grains of 100 nm, whose walls scatter every phonon, it is 1.55 W/(m K), or 86% as much. That includes 0.38 W/(m K) of tunnelling, which was calculated again with the walls' scattering added to the modes' widths. Of the heat in those grains, tunnelling aside, half is carried below 54 cm⁻¹ and nine tenths below 502, and the lowest three branches carry 54%. Tunnelling isn't calculated again for the mean values without four-phonon scattering and with one isotope of each element, but is held at 0.38 W/(m K).", "By the fitted force constants, the lowest optical mode at Γ is 55 cm⁻¹, moving the atoms mostly along a, with 77% of its kinetic energy on Bi and 19% on O; and the lowest mode of the waves that double the cell, at q = (0, 0, 1/2), is 31 cm⁻¹, with 66% of its kinetic energy on Bi and 27% on O. Under 40 cm⁻¹ the fit can be off by tens of cm⁻¹, and can hide a weak instability. A mode can be low because its atoms are heavy, so these shares needn't show which atom is held most loosely.", "At 300 K its phonons are strongly damped. Heat then also shifts their frequencies, which is left out, and can change the value by a third or more. The widths and the four-phonon share may be too high, and the conductivity too low, since the crystal has stiff bonds, with phonons up to 3489 cm⁻¹, and where such bonds swing, as in a molecular ion, this method can overstate four-phonon scattering. Hydrogen's zero-point motion is large, and its effect on the force constants is left out. In our test, r²SCAN gave LiH 1.5 times its measured conductivity, and NaH 3 times a pressed pellet's.", "A separate calculation of its harmonic spectrum, by frozen waves, found no imaginary mode at its own wavevectors."]}, "run_times": {"this_property": ["Drawing of randomly displaced supercells: 6 s on 4 vCPUs (AMD EPYC).", "r²SCAN+rVV10 single point, 146 runs: from 5 s (102 atoms, 4 k-points) to 50 s (170 atoms, 6 k-points) on 16 vCPUs, summing to 36 min.", "r²SCAN DFPT permittivity and Born charges with their ground state (34 atoms, 36 k-points, further k-points of its own for the field's response): 26 s on 16 vCPUs (Intel Xeon).", "phono3py and FourPhonon, phonon Boltzmann transport with three-phonon scattering and randomly sampled four-phonon processes, after a fit of force constants to given forces (34 atoms, 135 three-phonon q-points): 31 min on 32 vCPUs (AMD EPYC).", "Together these used 26 vCPU-hours."]}}